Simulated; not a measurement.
{"property": "adsorption energy", "adsorbate": "Hthd", "adsorbate_name": "2,2,6,6-tetramethyl-3,5-heptanedione (enol)", "adsorbate_formula": "C11H20O2", "surface": "bare Ru(0001)", "series": ["Adsorption of the β-diketones on bare Ru(0001), changing the end groups", "Adsorption of Hthd on the close-packed faces of bare metals, changing the metal", "Adsorption of Hthd on the metals, nitrides and oxides that meet in selective deposition, changing the surface", "Adsorption of Hthd on Ru(0001), changing how the surface is ended"], "definition": "The energy of the slab with one adsorbate, less those of the relaxed clean slab and the free adsorbate, so that a negative one means binding. It has no zero-point, thermal or spin–orbit term.", "method": "Plane-wave PAW DFT, with a dipole correction and Gaussian smearing of 0.2 eV, extrapolated to none. r²SCAN+rVV10 relaxed the slabs at a cutoff of 570 eV with a shifted 2×2 mesh, and their energies are single points with a shifted 3×3 mesh. rev-vdW-DF2 and vdW-DF2 each relaxed the lowest structure and its references again, with no search of its own (so a looser form may be lower in it) and with the slab scaled to its own lattice, at 510 eV (570 for vdW-DF2). The free adsorbate is in a box, at Γ with 0.01 eV of smearing, relaxed from a conformer that the learned potential OrbMol chose. The DFT code's cutoffs are the middle of a smooth edge, and its single points have its search for lower electronic states. The slab's runs have no spin.", "slab": "The slab was cut from the bulk crystal, with 4 atomic layers. The lowest 2 are held at the bulk's places. Its pattern was then repeated in a wider cell. Its cell has 100 Ru, and one adsorbate on one side, which is 0.63 per nm².", "search": "The learned potential PET-MAD with D3 and another learned potential proposed poses from 240 starts and 48 further moves. DFT took a few steps in 10 trials, and went on to relax 2. The search was for the whole molecule, and didn't look for its reactions, whose products may lie much lower. Starts were put in contact, so a barrier may lie between the gas and a structure here.", "known_errors": "Against 16 measured energies of NH₃ and small organic molecules on Cu, Ag, Au and Pt, r²SCAN+rVV10 failed our check. It missed them by 0.22 eV on average (31% of their mean), always binding too strongly, and changes between like cases by 0.22 eV (42%). The other methods' errors in the energies were 11% in rev-vdW-DF2, 34% in vdW-DF2 and 55% in RPBE (4 cases). Against the RPA on its own structures, on Cu, Ru, Mo and TiN, r²SCAN+rVV10 bound molecules more strongly by 0.42 eV on average (44%, in 38 cases), and atoms and radicals by 0.45 eV (12%, in 17). rev-vdW-DF2 did so by 21% and 13%. In 70 random cases, two searches that were at least as thorough as this one differed by over 0.05 eV in five (by up to 1.2 eV, or about 50%), and in a sixth only one of them found a minimum with the molecule whole. So a lower structure is missed in a few per cent or more. In 25 cases, 1.3 to 2 times the area moved the energy by 0.02 eV on average (1%), and 0.19 at most. On ten metallic faces two more held layers moved CO's and O's energies by 0.06 eV on average (2%), and by 0.13 at most.", "adsorption_energy_eV": {"r²SCAN+rVV10": -2.46, "rev-vdW-DF2": -1.99, "vdW-DF2": -0.65}, "agreement": "The 3 functionals agree on the sign. They span 1.81 eV, or 74% of r²SCAN+rVV10's value.", "log10_of_the_desorption_rate_per_s": {"about": "Only an estimate, which takes the binding energy for the barrier. Its prefactor of 1e16 per second is assumed, and could be off by two or three powers of ten. Each 0.1 eV of error in the energy is about another, and r²SCAN+rVV10 mostly binds too strongly, so the true rate is probably higher, and may lie outside the range. A reaction may come first.", "150 °C": {"r²SCAN+rVV10": -13, "range_over_the_functionals": [-13, 8]}, "300 °C": {"r²SCAN+rVV10": -6, "range_over_the_functionals": [-6, 10]}}, "in_r²SCAN+rVV10": {"geometry": {"about": "A bond here is a distance within 0.4 Å of the sum of two covalent radii, or 0.3 Å with H.", "binding": "2 of its O are each bonded to 1 Ru of the surface; 3 of its C are each bonded to 1 Ru of the surface; 1 of its H is bonded to 1 Ru of the surface.", "bonds_to_the_surface": {"adsorbate O (which had bonds to 1 C) to surface Ru": {"ang": [2.03], "bond_index_ICOBI": [0.39]}, "adsorbate C (which had bonds to 2 C and 1 O) to surface Ru": {"ang": [2.14, 2.26], "bond_index_ICOBI": [0.48, 0.47]}, "adsorbate C (which had bonds to 2 C and 1 H) to surface Ru": {"ang": [2.28], "bond_index_ICOBI": [0.32]}, "adsorbate O (which had bonds to 1 C and 1 H) to surface Ru": {"ang": [2.31], "bond_index_ICOBI": [0.22]}, "adsorbate H (which had bonds to 1 C) to surface Ru": {"ang": [2.02], "bond_index_ICOBI": [0.06]}}, "height_of_its_lowest_O_over_the_outermost_Ru_ang": 1.96, "its_most_changed_bonds_free_and_adsorbed_ang": {"C–O": [[1.252, 1.387], [1.316, 1.429]], "C–C": [[1.374, 1.454], [1.431, 1.469], [1.511, 1.538], [1.528, 1.545]], "C–H": [[1.092, 1.122], [1.09, 1.118], [1.092, 1.115], [1.077, 1.085]]}, "largest_move_in_the_slab_but_for_H_ang": {"Ru": 0.13}, "shortest_distance_to_its_periodic_images_ang": 5.49}, "parts_of_the_energy_eV": {"straining_the_slab": 0.33, "straining_the_adsorbate": 2.66, "between_its_periodic_images_without_the_slab": -0.01, "joining_the_two_in_those_shapes": -5.44}, "rVV10's_term_within_the_whole_eV": -1.29, "bader_charges_e": {"net_on_the_adsorbate's_atoms": -0.77, "at_its_closest_bonds_before_and_after": {"adsorbate O (which had bonds to 1 C)": [-1.19, -1.11], "adsorbate C (which had bonds to 2 C and 1 O)": [0.64, 0.34], "adsorbate C (which had bonds to 2 C and 1 H)": [-0.06, -0.16], "adsorbate O (which had bonds to 1 C and 1 H)": [-1.2, -1.14]}}, "dipole_of_the_free_adsorbate_debye": 2.77, "work_function_clean_and_covered_eV": [5.15, 4.1], "d_band_centre_of_the_clean_site_from_the_fermi_level_eV": {"Ru": -1.58}, "structure": {"about": "In Å, from the slab's nearest atom, with z along the outward normal.", "cell_ang": [[13.485, 0.0, 0.0], [-6.743, 11.678, 0.0], [0.0, 0.0, 30.0]], "adsorbate": ["C -5.23 1.19 4.56", "C -5.92 0.88 3.22", "C -6.94 1.98 2.96", "C -6.62 -0.47 3.32", "C -4.84 0.94 2.12", "O -4.39 2.24 1.97", "C -3.73 -0.02 2.13", "C -2.32 0.34 2.16", "O -1.99 1.73 2.21", "C -1.37 -0.43 3.10", "C 0.07 0.00 2.86", "C -1.47 -1.94 2.96", "C -1.74 -0.06 4.55", "H -4.59 0.36 4.87", "H -5.99 1.33 5.34", "H -4.63 2.09 4.49", "H -7.46 1.80 1.98", "H -6.49 2.97 2.95", "H -7.75 1.96 3.69", "H -5.92 -1.30 3.42", "H -7.24 -0.67 2.43", "H -7.28 -0.48 4.19", "H -3.96 -1.00 2.53", "H -2.91 2.18 2.23", "H 0.20 1.08 2.87", "H 0.74 -0.44 3.61", "H 0.48 -0.43 1.91", "H -0.91 -2.43 3.76", "H -2.49 -2.33 2.98", "H -0.96 -2.30 2.04", "H -0.99 -0.44 5.24", "H -2.70 -0.49 4.82", "H -1.80 1.03 4.67"], "nearest_atoms_of_the_slab": ["Ru 0.00 0.00 0.00", "Ru -4.15 2.40 -0.04", "Ru -1.39 -2.37 0.01", "Ru -2.71 -0.06 0.09", "Ru -6.84 2.37 0.00", "Ru -5.42 0.08 0.11", "Ru -1.41 2.33 0.06", "Ru -8.15 -0.02 -0.01", "Ru 1.33 -2.35 -0.02", "Ru -4.11 -2.36 -0.02", "Ru -9.53 2.35 -0.01", "Ru 2.69 0.01 -0.01", "Ru -6.78 -2.33 0.00", "Ru -0.04 -4.67 0.00", "Ru 1.32 2.36 0.00", "Ru -5.46 4.72 -0.02", "Ru -2.73 4.72 -0.01", "Ru -8.15 4.70 0.00", "Ru -2.76 -4.67 0.00", "Ru -9.49 -2.33 0.00"]}}, "as_the_other_functionals_relaxed_it": {"rev-vdW-DF2": {"lattice_longer_by_percent": 0.5, "bond_from_its_O_to_Ru_ang": 2.04}, "vdW-DF2": {"lattice_longer_by_percent": 3.6, "binding": "2 of its C are each bonded to 1 Ru of the surface; 2 of its O are each bonded to 1 Ru of the surface.", "bond_from_its_C_to_Ru_ang": 2.22}}, "orbital_levels_from_the_vacuum_eV": {"about": "An empty level within 1.2 eV of the vacuum is left out.", "r²SCAN+rVV10": {"free_adsorbate": {"highest_filled": -6.02, "lowest_empty": -1.98}}}, "runs_below": "They are those on the slab with its adsorbate, and any that ran out of memory. The references' had like inputs, and are left out with their warnings. The first steps were stopped after six on purpose, which the DFT code can call a failure.", "run_times": ["relaxations with a learned potential, and not DFT (133 atoms): 68 s on one shared H100.", "search for poses with the learned potential PET-MAD-S 1.6.0 and D3 (133 atoms): 1,231 s on 16 vCPUs (Intel Xeon).", "run in the DFT code that needed more memory, 8 runs: 77 to 295 s each on 8 vCPUs (AMD EPYC, Intel Xeon).", "r²SCAN+rVV10 first steps from several poses in the DFT code, 3 runs (133 atoms): 645 to 1,115 s each on 16 vCPUs (AMD EPYC).", "r²SCAN+rVV10 relaxation, 2 runs (133 atoms): 335 to 682 s each on 16 vCPUs (AMD EPYC).", "r²SCAN+rVV10 single point (133 atoms): 1,276 s on 16 vCPUs (AMD EPYC).", "rev-vdW-DF2 relaxation (133 atoms): 749 s on 8 vCPUs (AMD EPYC).", "rev-vdW-DF2 single point (133 atoms): 186 s on 16 vCPUs (AMD EPYC).", "vdW-DF2 relaxation (133 atoms): 1,730 s on 16 vCPUs (AMD EPYC).", "vdW-DF2 single point (133 atoms): 124 s on 32 vCPUs (AMD EPYC)."]}